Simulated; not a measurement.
{"formula": "AgPdCrO4", "space_group": "Imma", "property": "orbital make-up of the electronic states", "method": {"name": "r²SCAN+U (U = 1 eV on Cr), with Löwdin's projections of the states", "program": "our DFT code", "known_error": "In our tests on eleven compounds of Cr to Ni, VASP's U, which acts on other orbitals than our DFT code's, gave the d states 1 to 9 points more of the valence edge, in one made the lowest empty state another band's, and moved the d states' centre up by up to 0.4 eV and the anion's p down by up to 0.6 in the five where those were compared, while another choice of orbitals often changes a share by 10 to 60% of itself."}, "notes": ["Our DFT code projects the states on free atoms' orbitals, made orthogonal by Löwdin's method, and our own script averages over energy, so counts and shares are approximate.", "A shell's centre is the mean energy of the middle 80% of its filled states, over all its element's atoms, and its marks are the means around their 10% and 90% points. Its count includes its share of the bonds, so a formally empty shell has one too.", "What a shell has below the lowest energy that is counted, as in the 2s bands of N, O and F, is left out, so its count can be short.", "Energies are from the valence-band top, and states are counted down to −12 eV. A shell may have gaps between its marks, so its centre is a mean and needn't be a level. Weight in a distant band can pull a mark far out, and the centre too.", "The U lowers the filled states of the shell that it acts on and raises the empty ones, so these figures depend on its size.", "The shares of the highest filled and the lowest empty state are means over any states that are degenerate with them. Those within 0.3 eV can differ, since a flatter band nearby can outweigh that state.", "The rest of the states lies in shells that aren't named, such as most elements' outer s, or in no orbital, as between the atoms. Most metals' empty p shells aren't projected on, so their neighbours' counts and shares take in part of that weight.", "The remaining notes are on the crystal's structure and ground state.", "In our tests on oxides, the gap in r²SCAN with a U missed measured ones by 0.5 eV on average, and was about as often too wide as too narrow.", "r²SCAN+U can choose the wrong magnetic order, or give one to a crystal that really has none."], "structure": {"cell": {"a": 6.046, "b": 6.339, "c": 8.677}, "sites": [["Ag", "4e", 0, 0.25, 0.6401], ["Pd", "4a", 0, 0, 0], ["Cr", "4c", 0.25, 0.25, 0.25], ["O", "8h", 0, 0.0469, 0.2324], ["O", "8i", 0.2133, 0.25, 0.0203]], "relaxed_in": "r²SCAN+U (U = 1 eV on Cr)", "starting_structure": "a calculated one from the Alexandria database"}, "values": {"filled_shells": {"Ag 4d": {"electrons_per_atom": 9.7, "centre_eV": -1.98, "lower_mark_eV": -4.5, "upper_mark_eV": -0.5}, "Pd 4d": {"electrons_per_atom": 8.0, "centre_eV": -3.97, "lower_mark_eV": -6.6, "upper_mark_eV": -1.5}, "Cr 3d": {"electrons_per_atom": 4.1, "centre_eV": -2.35, "lower_mark_eV": -5.7, "upper_mark_eV": -0.4}, "O 2p": {"electrons_per_atom": 4.9, "centre_eV": -4.05, "lower_mark_eV": -6.4, "upper_mark_eV": -1.0}}, "shares_within_0.3_eV_of_the_valence_band_top_percent": {"O 2p": 38, "Ag 4d": 33, "Cr 3d": 19, "Pd 4d": 6, "the rest": 4}, "shares_within_0.3_eV_of_the_conduction_band_bottom_percent": {"Pd 4d": 41, "O 2p": 40, "Ag 4d": 5, "Cr 3d": 4, "the rest": 9}, "shares_of_the_highest_filled_state_percent": {"O 2p": 40, "Cr 3d": 31, "Ag 4d": 19, "Pd 4d": 5, "the rest": 4}, "shares_of_the_lowest_empty_state_percent": {"Pd 4d": 44, "O 2p": 31, "Ag 4d": 8, "the rest": 16}}, "ground_state": {"method": "r²SCAN+U", "program": "our DFT code", "energy_above_hull_meV_per_atom": 46, "magnetic_order": "antiferromagnetic"}, "run_times": {"this_property": ["Our DFT code, r²SCAN+U single point with density of states (28 atoms, 100 k-points, 567-point k-mesh for the density of states, spin-polarised): 1.7 min on 16 vCPUs (AMD EPYC)."]}}